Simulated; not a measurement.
{"formula": "CsSrVS4", "space_group": "P2_1/m", "property": "relaxed structure and formation energy", "method": {"name": "r²SCAN+rVV10", "program": "dft"}, "notes": ["A learned potential took the relaxation's first steps, and DFT finished it. No distortion of lower symmetry was looked for, except any that an order of spins or orbitals brings, so the crystal may be unstable against one.", "The hull is built from a list of measured and predicted phases of these elements, in the same method. Most of those were relaxed by a learned potential and then loosely by DFT, which in a few left the potential's cell as it was.", "In our tests the cohesive energies of 22 transition metals missed by 0.4 eV per atom on average, and a compound carries its elements' errors in proportion.", "A label such as S1 counts that element's sites, in the structure's order.", "Our list of phases has no other structure of this formula, so none was compared.", "The gap in r²SCAN+rVV10 is typically 20 to 30% too narrow, by our tests."], "structure": {"cell": {"a": 6.498, "b": 6.782, "c": 9.597, "beta": 109.87}, "sites": [["Cs", "2e", 0.1899, 0.25, 0.4213], ["Sr", "2e", 0.2764, 0.25, 0.966], ["V", "2e", 0.6842, 0.25, 0.8131], ["S", "2e", 0.8694, 0.25, 0.0455], ["S", "2e", 0.8922, 0.25, 0.6823], ["S", "4f", 0.5273, 0.4981, 0.2336]], "relaxed_in": "r²SCAN+rVV10", "before_relaxation": {"source": "a calculated one from the Alexandria database", "space_group": "P2_1/m", "cell": {"a": 6.844, "b": 6.884, "c": 9.563, "beta": 107.51}, "sites": [["Cs", "2e", 0.2201, 0.25, 0.4319], ["Sr", "2e", 0.2666, 0.25, 0.9561], ["V", "2e", 0.7044, 0.25, 0.8257], ["S", "2e", 0.8834, 0.25, 0.0528], ["S", "2e", 0.8989, 0.25, 0.685], ["S", "4f", 0.4976, 0.5008, 0.2161]]}}, "values": {"formation_energy_eV_per_atom": -1.617, "energy_above_hull_meV_per_atom": 0, "cohesive_energy_eV_per_atom": 4.47, "band_gap_eV": 1.69, "gap_is_direct": false, "least_direct_gap_eV": 1.82, "density_g_per_cm3": 3.34, "volume_Å3_per_atom": 28.41, "magnetic_order": "none", "dimensions_of_bonding": 3, "is_polar": false, "nearest_neighbours_Å": {"V–S": 2.13, "Sr–S": 2.99, "Cs–S": 3.5}, "neighbours": {"Cs": "8 S at 3.50 to 3.68 Å [3 more S at 4.40 Å]", "Sr": "9 S at 2.99 to 3.66 Å and 2 V at 3.44 and 3.62 Å", "V": "4 S (1 at 2.13 and 3 at 2.14 Å) [VS₄ tetrahedron]", "S1": "1 V at 2.14 Å, 4 Sr (1 at 2.99, 2 at 3.51 and 1 at 3.66 Å) and 1 Cs at 3.50 Å", "S2": "1 V at 2.13 Å, 1 Sr at 3.00 Å and 3 Cs (2 at 3.52 and 1 at 3.65 Å)", "S3": "1 V at 2.14 Å, 2 Sr at 3.04 and 3.14 Å and 2 Cs at 3.62 and 3.68 Å"}, "lowest_mixture_of_other_formulas": [{"formula": "Cs3VS4", "space_group": "Pnma", "share_of_atoms": 0.381, "formation_energy_eV_per_atom": -1.453, "structure_is_from": "the Materials Project"}, {"formula": "SrS", "space_group": "Fm-3m", "share_of_atoms": 0.286, "formation_energy_eV_per_atom": -2.489, "structure_is_from": "the Materials Project"}, {"formula": "VS4", "space_group": "C2/c", "share_of_atoms": 0.179, "formation_energy_eV_per_atom": -0.661, "structure_is_from": "the Materials Project"}, {"formula": "V5S8", "space_group": "C2/m", "share_of_atoms": 0.155, "formation_energy_eV_per_atom": -1.218, "structure_is_from": "the Materials Project"}], "energy_above_that_mixture_meV_per_atom": -45}, "notes_on_the_results": {"notes": ["Through its 9 S, Sr shares faces with 2 Sr and 1 V, edges with 2 Sr and 3 V, and corners with 4 Sr. Through its 4 S, V shares a face with 1 Sr, and edges with 3 Sr. That count leaves out Cs.", "The formation energy is relative to bcc Cs, fcc Sr (ferromagnetic in r²SCAN+rVV10, unlike the real metal; the moments lower that metal by about 8 meV per Sr atom), bcc V and orthorhombic S₈.", "No moments survive from a start with parallel spins.", "The band gap is indirect, from a point near k = (0.4, 0, −0.59) to Γ. The least direct gap lies at a point near k = (0.2, 0, −0.12). Here k is in the reciprocal axes of the conventional cell."], "on_the_method": {"known_error": "On compounds with a large volume per atom in our tests, it missed measured formation enthalpies by 0.06 eV per atom and volumes by 1.7% on average. Its competing phases and elements may have used any of our builds. Put on one zero, their energies agreed within 0.13 meV per atom in nine of ten, but about one magnetic run in fifty ended in another state."}}, "run_times": {"relaxation_and_ground_state": ["The learned potential PET-OMat, first guess at the structure, which DFT may not use (14 atoms): 11 s on 4 vCPUs (AMD EPYC).", "r²SCAN+rVV10 single point (14 atoms, 24 k-points, spin-polarised): 42 s on 4 vCPUs (Intel Xeon).", "r²SCAN+rVV10 single point (14 atoms, 96 k-points): 10 s on 16 vCPUs (AMD EPYC).", "r²SCAN+rVV10 relaxation (14 atoms, 24 k-points, 7 steps): 16 s on 16 vCPUs (Intel Xeon).", "r²SCAN+rVV10 single point with band energies, 3 runs (14 atoms, 24 k-points): from 7 s (bands at 51 k-points) to 8 s (bands at 40 k-points) on 16 vCPUs, summing to 23 s.", "r²SCAN+rVV10 single point with band energies (14 atoms, 24 k-points, bands at 10 k-points): 25 s on 4 vCPUs (Intel Xeon).", "Together these used 18 vCPU-minutes."]}}